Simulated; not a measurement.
{"formula": "La3FeSiS7", "space_group": "P6_3", "property": "lattice thermal conductivity", "of": {"temperature_K": 300}, "method": {"name": "the phonons' Boltzmann equation with three-phonon, four-phonon and isotope scattering but none by spins, and wave-like tunnelling between branches, on forces from r²SCAN", "program": "The DFT code, phono3py 4.13 and FourPhonon 1.3, with our own scripts for the force constants", "known_error": "In our tests near 300 K, some in PBEsol, crystals that were too anharmonic for this method or had imaginary modes came out at 0.3 to 4 times the measured value."}, "notes": ["The crystal is taken as perfectly ordered, and any mixing of its elements on one kind of site, as in a solid solution, would usually lower the conductivity, and greatly if their masses differ widely.", "The forces are those of the antiferromagnetic state that was calculated, at 0 K. Heat that the spins carry is left out, and so is their scattering of phonons. That scattering would lower the lattice's part, above all where the spins are disordered. In our test at 300 K, MnF₂, MnO and MnTe, and NiO and Fe₂O₃ with a U, came out at 0.7 to 1.4 times their measured conductivities, but Cr₂O₃ at 3.4 times.", "An element's sites are numbered in the order in which the structure lists them.", "Wavevectors q are in the reciprocal axes of the conventional cell.", "The remaining notes are on the crystal's structure and ground state.", "r²SCAN can choose the wrong magnetic order, or give one to a crystal that really has none."], "caution": "Some of these results are doubtful; see the notes after them.", "structure": {"cell": {"a": 10.297, "c": 5.836}, "sites": [["La", "6c", 0.1264, 0.3563, 0], ["Fe", "2a", 0, 0, 0.2406], ["Si", "2b", "1/3", "2/3", 0.5826], ["S", "2b", "1/3", "2/3", 0.2226], ["S", "6c", 0.0841, 0.2376, 0.4753], ["S", "6c", 0.1144, 0.5883, 0.7199]], "relaxed_in": "r²SCAN", "starting_structure": "a calculated one from the Materials Project"}, "values": {"conductivity_W_per_m_K": null}, "ground_state": {"method": "r²SCAN", "program": "dft", "energy_above_hull_meV_per_atom": 44, "magnetic_order": "antiferromagnetic"}, "notes_on_the_results": {"notes": ["The conductivity isn't settled, since at 300 K the calculated widths of its phonons are on average 8.7% of their frequencies, and we trust this perturbation theory only up to 8%. Without four-phonon scattering, whose calculated rates are unsure once they are so high, the mean width would be 5.7%. The fitted force constants give no imaginary phonon.", "The solution itself came to 0.56 W/(m K), as a mean over directions. That and the figures below may be far off, and count as no values. In our tests, crystals that were too anharmonic mostly came out at 0.4 to 0.9 times their measured conductivities, but CuI at 4 times. The force constants were fitted to the forces in 58 randomly displaced supercells, with Born charges found by perturbation theory with PBEsol+U, on the crystal as relaxed in that, with a U of 3.5 eV on Fe.", "By direction, the solution came to 0.44 W/(m K) in the plane of a and b, and 0.79 along c.", "The heat capacity is 1.68 MJ/(m³ K). In displacements as large as classical thermal motion's, the cubic forces are 18% of the harmonic ones. The strongest bonds set that figure, which says little of a loosely held atom. Over all the modes, most of which carry little heat, the phonons' widths are on average 8.7% of their frequencies, and would be 5.7% without four-phonon scattering. Four-phonon collisions make 31% of the scattering of those that carry the heat.", "Half of the heat is carried by phonons below 34 cm⁻¹, and nine tenths below 144, in a spectrum that reaches 559 and whose widest gap runs from 396 to 493. Half is carried by free paths of over 8.7 nm, in modes that hold 0.29% of the heat capacity. Half is carried by phonons that are faster than 2.5 km/s, and half by those that live longer than 2.8 ps. These medians follow whichever modes still carry the heat, so more scattering can raise them.", "By frequency, in steps of 50 cm⁻¹ from zero, the shares of the heat are 70, 12, 8, 2, 2 and 2%, with 3% above 300. By branch, counted from the lowest at each wavevector, the first 6 carry 15, 27, 30, 1, 1 and 1%, and the other 66 together 26%.", "These are the 8 modes with the largest shares of the heat on this mesh of 275 wavevectors, each with its number of equivalent wavevectors, its frequency, speed and lifetime, and their joint share: branch 3 at q = (0, 0, 1/11), ×2, 24 cm⁻¹, 4.6 km/s, 34 ps, 17.7%; branch 2 at q = (1/5, 0, 0), ×6, 21 cm⁻¹, 2.7 km/s, 12 ps, 9.3%; branch 3 at q = (1/5, 0, 1/11), ×12, 43 cm⁻¹, 4.1 km/s, 2.3 ps, 6.6%; branch 2 at q = (0, 0, 1/11), ×2, 15 cm⁻¹, 2.7 km/s, 21 ps, 3.8%; branch 1 at q = (0, 0, 1/11), ×2, 14 cm⁻¹, 2.7 km/s, 21 ps, 3.7%; branch 3 at q = (1/5, 0, 0), ×6, 34 cm⁻¹, 4.1 km/s, 2.1 ps, 3.7%; branch 1 at q = (1/5, 0, 1/11), ×12, 22 cm⁻¹, 2.3 km/s, 3.8 ps, 3.5%; branch 2 at q = (1/5, 0, 1/11), ×12, 24 cm⁻¹, 2.5 km/s, 2.5 ps, 2.6%. The modes nearest Γ also stand for the longer waves that the mesh misses, so their shares, and those of the lowest frequencies, depend on the mesh. The four-phonon rates are sampled at random, so the lifetime and share of a mode that is scattered mostly that way can be far off.", "It would be 32% higher without four-phonon scattering, 2% higher with one isotope of each element, and the same by relaxation times, which treat every collision as resisting the flow. Tunnelling between modes gives 43% of it, or 0.24 W/(m K), which is left out of the shares of the heat above. Our own correction for the longest sound waves, which phono3py's mesh samples poorly, gives 9% of the conductivity. In grains of 100 nm, whose walls scatter every phonon, it is 0.49 W/(m K), or 87% as much. That includes 0.24 W/(m K) of tunnelling, which was calculated again with the walls' scattering added to the modes' widths. Of the heat in those grains, tunnelling aside, half is carried below 42 cm⁻¹ and nine tenths below 182, and the lowest three branches carry 66%. With tunnelling, the conductivity within such a grain is 0.42 W/(m K) along a, 0.42 along b and 0.64 along c. Tunnelling isn't calculated again for the mean values without four-phonon scattering and with one isotope of each element, but is held at 0.24 W/(m K).", "By the fitted force constants, the lowest optical mode at Γ is 52 cm⁻¹, moving the atoms mostly perpendicular to c, with 84% of its kinetic energy on La and 15% on S (10% on S2); and the lowest mode of the waves that double the cell, at M, is 37 cm⁻¹, moving the atoms mostly perpendicular to c, with 58% of its kinetic energy on La, 24% on S (12% on S2 and 10% on S3) and 15% on Fe. Under 40 cm⁻¹ the fit can be off by tens of cm⁻¹, and can hide a weak instability. A mode can be low because its atoms are heavy, so these shares needn't show which atom is held most loosely.", "At 300 K its phonons are strongly damped. Heat then also shifts their frequencies, which is left out, and can change the value by a third or more.", "A separate calculation of its harmonic spectrum, by frozen waves, found no imaginary mode at its own wavevectors.", "The remaining notes are on the crystal's structure and ground state.", "Started from a learned potential's guess instead, DFT relaxes the crystal into another form, with space group P1 and 22.71 Å³ per atom, which is 7 meV per atom lower, and which the energy above the hull doesn't count.", "Without a U, the gap in r²SCAN of a compound with moments on an open d shell can be several times too narrow."]}, "run_times": {"this_property": ["Drawing of randomly displaced supercells: 2 s on 4 vCPUs (AMD EPYC).", "r²SCAN single point, 62 runs (spin-polarised): from 57 s (72 atoms, 2×2×2 k-mesh) to 15 min (120 atoms, 24 k-points) on 16 vCPUs (AMD EPYC), summing to 4.7 h.", "PBEsol+U single point, 4 runs (24 atoms, spin-polarised): from 23 s (16 k-points, light settings) to 52 s (36 k-points) on 4 vCPUs (AMD EPYC), summing to 2.4 min.", "PBEsol+U single point, 2 runs (24 atoms, spin-polarised): 28 s (112 k-points) and 36 s (128 k-points) on 16 vCPUs (AMD EPYC).", "PBEsol+U search for the lowest filling of the orbitals, 2 runs (24 atoms, 12 k-points, spin-polarised, light settings): 26 s to 2.8 min each on 4 vCPUs (AMD EPYC).", "PBEsol+U relaxation (24 atoms, 45 k-points, spin-polarised, 6 steps): 41 s on 16 vCPUs (AMD EPYC).", "PBEsol+U single point with band energies, 2 runs (24 atoms, 112 k-points, spin-polarised): 60 s (bands at 39 k-points) and 72 s (bands at 79 k-points) on 16 vCPUs (AMD EPYC).", "PBEsol+U DFPT permittivity and Born charges with their ground state (24 atoms, 112 k-points, further k-points of its own for the field's response, spin-polarised): 8.0 min on 16 vCPUs (AMD EPYC).", "phono3py and FourPhonon, phonon Boltzmann transport with three-phonon scattering and randomly sampled four-phonon processes, after a fit of force constants to given forces (24 atoms, 275 three-phonon q-points): 6.1 min on 16 vCPUs (AMD EPYC).", "Together these used 81 vCPU-hours."]}}